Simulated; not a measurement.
{"formula": "CdZnSn2Sb4", "space_group": "I-4", "property": "Raman spectrum", "method": {"name": "harmonic modes at Γ, from force constants by displacements in r²SCAN+rVV10, and Born charges and Raman tensors by perturbation theory in r²SCAN, with Placzek's formula for a powder's areas at 532 nm and 300 K, off resonance", "program": "The DFT code, with our own scripts for the modes, their symmetries and their areas", "known_error": "In our tests on 40 insulators, half of 110 measured Raman lines were met within 1.4%, and nine in ten within 7%."}, "notes": ["Those differ slightly, which adds to the error of any difference between the runs, and can by itself fail a check.", "Strongest means of largest area. Widths aren't calculated, and a narrow line may stand taller.", "Only a few kinds of bond are examined in naming a mode's motion, so it may also stretch others.", "Polar modes are given at their transverse frequencies, with only the Raman area that is scattered within about 15 cm⁻¹ of those. Their longitudinal and oblique waves scatter at other frequencies, and are left out of the lines, the total and the shares.", "Stability away from Γ wasn't calculated."], "caution": "Some of these results are doubtful; see the notes after them.", "structure": {"cell": {"a": 6.395, "c": 12.79}, "sites": [["Cd", "2a", 0, 0, 0], ["Zn", "2c", 0, 0.5, 0.25], ["Sn", "2b", 0, 0, 0.5], ["Sn", "2d", 0, 0.5, 0.75], ["Sb", "8g", 0.2356, 0.2612, 0.1295]], "relaxed_in": "r²SCAN+rVV10", "starting_structure": "a calculated one from the Open Quantum Materials Database"}, "values": {"lines_allowed_by_symmetry": 15, "strongest_line_cm-1": null, "strongest_line_percent_of_area": null, "strongest_line_efficiency_1e-9_per_cm_per_sr": null, "total_efficiency_1e-9_per_cm_per_sr": null, "lines": [{"frequency_cm-1": 39, "symmetry": "E", "area_percent_of_strongest": null, "kinetic_energy_and_motion": "Sb 47%, Cd 23%, Sn 18%"}, {"frequency_cm-1": 56, "symmetry": "B", "area_percent_of_strongest": null, "kinetic_energy_and_motion": "Sb 38%, Cd 36%, Sn 24%"}, {"frequency_cm-1": 62, "symmetry": "E", "area_percent_of_strongest": null, "kinetic_energy_and_motion": "Sb 50%, Sn 31%"}, {"frequency_cm-1": 64, "symmetry": "B", "area_percent_of_strongest": null, "kinetic_energy_and_motion": "Sb 44%, Sn 29%, Zn 24%"}, {"frequency_cm-1": 130, "symmetry": "A", "area_percent_of_strongest": null, "kinetic_energy_and_motion": "Sb 100%"}, {"frequency_cm-1": 134, "symmetry": "A", "area_percent_of_strongest": null, "kinetic_energy_and_motion": "Sb 100%"}, {"frequency_cm-1": 136, "symmetry": "E", "area_percent_of_strongest": null, "kinetic_energy_and_motion": "Cd 40%, Sn 26%, Zn 24%; stretches Cd–Sb"}, {"frequency_cm-1": 146, "symmetry": "A", "area_percent_of_strongest": null, "kinetic_energy_and_motion": "Sb 100%"}, {"frequency_cm-1": 154, "symmetry": "B", "area_percent_of_strongest": null, "kinetic_energy_and_motion": "Cd 37%, Sn 37%; stretches Cd–Sb"}, {"frequency_cm-1": 173, "symmetry": "E", "area_percent_of_strongest": null, "kinetic_energy_and_motion": "Sb 46%, Sn 28%; stretches Cd–Sb"}, {"frequency_cm-1": 175, "symmetry": "B", "area_percent_of_strongest": null, "kinetic_energy_and_motion": "Sb 53%, Sn 40%"}, {"frequency_cm-1": 181, "symmetry": "E", "area_percent_of_strongest": null, "kinetic_energy_and_motion": "Sb 49%, Sn 41%"}, {"frequency_cm-1": 184, "symmetry": "B", "area_percent_of_strongest": null, "kinetic_energy_and_motion": "Sb 54%, Sn 33%"}, {"frequency_cm-1": 188, "symmetry": "E", "area_percent_of_strongest": null, "kinetic_energy_and_motion": "Sb 44%, Sn 29%, Zn 26%; stretches Zn–Sb"}, {"frequency_cm-1": 193, "symmetry": "B", "area_percent_of_strongest": null, "kinetic_energy_and_motion": "Zn 45%, Sb 43%; stretches Zn–Sb"}], "optical_modes_by_where_symmetry_allows_them": {"Raman": "3A", "Raman and infrared": "6B + 6E"}, "mean_electronic_permittivity": null}, "ground_state": {"method": "r²SCAN+rVV10", "program": "dft", "energy_above_hull_meV_per_atom": 4, "magnetic_order": "none"}, "notes_on_the_results": {"notes": ["In r²SCAN+rVV10 the crystal has almost no gap, so any laser would be in resonance.", "In r²SCAN+rVV10 the gap is only 0.06 eV, under our limit of 0.1 eV, below which the response to a field may not be converged.", "In r²SCAN+rVV10 the least direct gap is only 0.06 eV, under our limit of 0.7 eV, below which a response of third order depends strongly on the gap, and may not be converged. So the lines' areas, the permittivity and any longitudinal frequency are unsettled, and nothing that rests on them counts as a value.", "Its lines under 50 cm⁻¹ aren't counted among the strongest, in the shares or in the efficiencies. They lie close to the laser's own line, and their areas go nearly as the inverse square of an unsure frequency. As calculated, and in percent of the strongest line above 50 cm⁻¹, the area is 4 at 39 cm⁻¹.", "By the unsettled areas, the line of largest area above 50 cm⁻¹, at 188 cm⁻¹ and of symmetry E, has an efficiency of 879691 × 10⁻⁹ per cm and steradian, and 36% of the area of all the transverse lines above 50 cm⁻¹. Together, they have 2418431 × 10⁻⁹ per cm and steradian.", "With a least direct gap of only 0.06 eV in r²SCAN+rVV10, the Raman strengths are rough, and in our test a gap of 1.2 eV gave ZnO the wrong strongest line. They grow fast as a gap narrows, so any error in the gap shows in them, and a laser of 2.33 eV that is near the real gap, or above it, gives other strengths, by resonance.", "Spin–orbit coupling, which this spectrum leaves out, closes the crystal's calculated gap, and if it closes the real one these values don't hold.", "The remaining notes are on the crystal's structure and ground state.", "In r²SCAN+rVV10, a gap as narrow as this crystal's is often half the real one, or less."]}, "run_times": {"this_property": ["r²SCAN+rVV10 finite-difference Γ-point phonons with their ground state (8 atoms, 432 k-points): 11 min on 16 vCPUs (AMD EPYC).", "r²SCAN+rVV10 finite-difference Γ-point phonons with their ground state (8 atoms, 128 k-points): 1.7 min on 16 vCPUs (AMD EPYC).", "r²SCAN DFPT permittivity and Born charges with their ground state (8 atoms, 128 k-points, 432-point k-mesh for the density and further k-points of its own for the field's response): 1.7 min on 16 vCPUs (AMD EPYC).", "r²SCAN DFPT Raman tensors and χ⁽²⁾ with their ground state (8 atoms, 4×4×4 k-mesh, 8×8×8 k-mesh for the density and further k-points of its own for the field's response): 84 min on 16 vCPUs (AMD EPYC).", "Together these used 26 vCPU-hours."]}}